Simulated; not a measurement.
{"material": "amorphous Al₄₉Si₃₄La₁₇ oxynitride with 8% N", "nominal_atomic_percent": {"Al": 18.8, "La": 6.52, "N": 4.93, "O": 56.69, "Si": 13.05}, "how_its_cells_were_made": "The learned potential PET-MAD-S 1.6 cooled 6 melts of about 100 atoms (starting temperature 3900 to 4400 K) at 85 to 96 K/ps, with its pressure corrected to DFT's, to 45% of their starting temperature, and then to 300 K in a few ps. VASP, in r²SCAN+rVV10 without spin, then relaxed each glass's atoms and volume at 0 K. Springs kept the hot anions from pairing. So fast a quench leaves more disorder than a real glass has, and the composition may really crystallise or unmix.", "cell": "Number 2 of 6. One cell's values scatter about the glass's.", "atoms_in_the_cell": {"Al": 18, "La": 7, "N": 5, "O": 56, "Si": 13}, "structure": {"method": "A learned potential's quench, last relaxed in r²SCAN+rVV10 by our DFT code.", "cubic_cell_side_angstrom": 10.879, "positions_angstrom": {"Al": [[9.19, 10.46, 4.59], [6.22, 9.39, 4.97], [9.53, 9.24, 7.79], [1.18, 5.85, 9.85], [5.06, 8.57, 2.11], [3.8, 4.54, 5.71], [6.29, 4.12, 5.99], [3.05, 7.13, 7.03], [7.96, 4.0, 10.53], [8.77, 1.57, 1.39], [8.4, 6.06, 8.14], [1.71, 8.5, 8.88], [9.08, 6.68, 0.01], [7.51, 7.96, 2.46], [0.7, 3.05, 0.86], [4.37, 1.97, 7.73], [10.85, 7.01, 6.46], [5.33, 4.13, 0.97]], "La": [[0.79, 1.2, 5.95], [7.97, 1.08, 7.02], [6.62, 0.15, 10.12], [10.75, 5.7, 3.42], [10.45, 0.4, 9.92], [1.74, 0.02, 2.06], [5.35, 6.74, 9.91]], "N": [[8.77, 5.08, 0.96], [0.55, 4.77, 8.45], [8.48, 10.41, 8.79], [2.0, 6.24, 2.6], [5.31, 5.41, 5.21]], "O": [[8.83, 4.05, 3.51], [7.39, 2.94, 5.35], [10.68, 6.79, 10.3], [0.02, 9.74, 1.1], [10.63, 2.99, 10.25], [1.61, 4.72, 0.38], [6.32, 9.11, 3.23], [2.81, 7.2, 5.23], [1.3, 7.43, 7.43], [9.46, 1.54, 4.77], [4.15, 5.5, 0.74], [3.95, 9.72, 1.36], [3.28, 3.78, 2.22], [8.91, 9.36, 3.13], [2.02, 8.78, 3.39], [6.25, 7.72, 1.15], [4.65, 9.85, 5.58], [8.82, 8.07, 1.11], [4.05, 0.5, 10.23], [2.54, 6.96, 9.52], [3.51, 2.72, 9.08], [4.32, 7.44, 3.1], [9.8, 10.16, 6.27], [3.27, 0.71, 7.07], [4.81, 3.23, 6.53], [0.23, 9.49, 8.59], [0.05, 7.88, 4.91], [6.43, 4.36, 2.31], [3.19, 8.93, 7.69], [4.84, 6.92, 7.43], [8.53, 10.73, 0.9], [7.82, 1.77, 2.82], [7.85, 6.81, 9.59], [2.11, 1.93, 0.43], [1.57, 3.07, 6.64], [8.03, 2.25, 10.82], [4.8, 2.52, 0.57], [6.3, 4.55, 10.4], [10.09, 2.19, 7.89], [5.01, 9.1, 9.93], [2.21, 9.59, 10.26], [7.11, 5.52, 7.01], [2.79, 5.29, 6.99], [5.96, 1.3, 8.19], [8.81, 4.37, 8.88], [7.49, 10.58, 5.18], [8.08, 6.45, 3.18], [2.18, 1.66, 3.73], [9.38, 7.39, 7.37], [0.24, 5.35, 5.87], [10.53, 1.62, 1.42], [0.8, 3.62, 2.64], [1.93, 9.9, 5.73], [6.68, 7.9, 5.76], [0.16, 10.42, 4.02], [2.55, 4.18, 4.6]], "Si": [[3.57, 2.05, 10.53], [2.24, 3.23, 3.36], [9.41, 9.51, 1.58], [1.01, 9.15, 4.61], [1.3, 4.6, 6.97], [7.89, 5.01, 2.41], [10.31, 3.56, 8.79], [5.92, 6.59, 6.23], [3.4, 10.06, 6.54], [2.75, 5.2, 1.51], [3.75, 9.83, 10.6], [2.85, 7.3, 3.63], [8.36, 2.57, 4.09]]}}, "density": {"method": "The volume that VASP's r²SCAN+rVV10 gave after the learned potential's quench.", "known_error": "It was 4% from the measured density (root mean square) in 45 oxide glasses and dense films.", "g_per_cm3": 3.6}, "thermal_conductivity": {"method": "Calculated by the harmonic theory of Allen and Feldman, in r²SCAN+rVV10 without spin, by our plane-wave PAW DFT code. That relaxed the cell's atoms again at its volume, to 0.003 eV/Å, and found its force constants by perturbation theory, at 500 eV and Γ. They were interpolated to 4×4×4 wavevectors, with the long-ranged forces of the Born charges. A mode's diffusivity sums its couplings to the others by the heat flux, and we gave that sum's delta function a Gaussian's standard deviation of 1.4 meV, which is four spacings of the lower half of the modes. The modes have Bose–Einstein statistics, and the structure is frozen at every temperature. Anharmonicity, the long free paths of sound waves, any electrons' heat and a film's interfaces are left out.", "known_error": "It usually reads low, and it failed its check on films. For about 55 bulk oxide glasses at room temperature, it gave a median 0.8 of the measured value, and 0.65 to 1.1 for eight in ten. About a quarter of those were measured as diffusivities, which we multiplied by our own heat capacities. For 19 oxide and nitride films the median was 0.8 too, but that range was 0.5 to 1.6, and it predicted the changes between one laboratory's films no better than assuming none. In–Zn and In–Ga–Zn oxides read 0.45 to 0.75, and no oxide of Hf or Zr could be checked. Other temperatures are nearly unchecked, and the cold values can be much lower still, as Si₃N₄'s was at 100 K.", "at_300_k_w_per_m_k": 0.876, "along_x_y_and_z_at_300_k_w_per_m_k": [0.867, 0.88, 0.88], "by_temperature_w_per_m_k": {"100 K": 0.383, "150 K": 0.565, "200 K": 0.701, "250 K": 0.802, "300 K": 0.876, "400 K": 0.973, "500 K": 1.03, "600 K": 1.07}}, "dielectric_response": {"method": "Perturbation theory in r²SCAN+rVV10 by our DFT code, on a shifted 2×2×2 mesh, with the ions' part from the harmonic modes at Γ. One soft mode can dominate that part in a cell.", "known_error": "These weren't themselves checked against measurements. In 356 oxide cells both constants were a median 2% above those of a method in VASP, whose static constant erred by about 25% against measured oxides. That one was 1.6 to 1.8 times too high for five of nine films with much La or Zr, and only 0.4 to 0.6 of the four highest measured constants, those of Nb₂O₅, SrTa₂O₆, LaLuO₃ and a bismuth borate.", "electronic_dielectric_constant": 2.98, "static_dielectric_constant": 8.85, "mean_born_charges_e": {"Al": 2.76, "La": 3.83, "N": -2.23, "O": -1.9, "Si": 3.14}}, "run_times": ["r²SCAN+rVV10 relaxation, perturbation theory with a field and Allen–Feldman sums in our DFT code (99 atoms): 427 s on 16 vCPUs (AMD EPYC)."]}